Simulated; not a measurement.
{"material": "P-6m2 NbN(10-10) on P4₂/mnm IrO₂(110)", "family": "joints between two conductors", "design": {"substrate": "IrO2", "film": "NbN P-6m2", "fit": 1}, "method": "One abrupt interface between two stoichiometric slabs in vacuum, at 0 K, with the film strained to the substrate. Indices are on the axes of each space group's standard setting. Each crystal was relaxed beforehand in r²SCAN+rVV10 in VASP. The learned potential PET-MAD ranked its faces and endings, and with D3 chose the arrangement, and but for magnetic metals and some other magnets set the film's thinning and inner displacements and each slab's far face, which DFT holds as they are. r²SCAN+rVV10 in our DFT code (PAW, 480 eV, dipole correction) relaxed up to 6 Å on each side of the interface, and the same atoms of each slab alone, for up to three pairs of endings. The values are those of the pair with the highest work of separation less the cost of its two cuts, which is the potential's less what the bare slabs gain in DFT.", "check_against_measurements": {"summary": "The works were compared with published values for 30 pairs. The 6 pairs of solid elements, whose values rest on estimated surface energies, were 0.27 J/m² off (root mean square), but the 24 of a metal on a carbide, nitride or boride, mostly measured as liquid drops and then raised by 28% (the median by which the solid metals' calculated surface energies exceed their liquids' measured surface tensions), were 1.3 J/m² too high on average, and their differences hardly beat predicting none (1.15 against 1.26 J/m²). The work functions of 41 faces, nearly all of elements, were 0.31 eV off, and 0.11 eV too low on average. Works between other compounds, and the distance, are unchecked. About a fifth of the library was added after this comparison: most of its magnets, ordered alloys and semimetals, every crystal of over 24 atoms, and those with Pr, Nd or a noble gas.", "properties": {"work of separation": {"bar": "missed, with an error in a change of 1.18 J/m², against a bar of 0.45 and 1.44 for predicting no change", "least_change_taken_as_resolved": "1.45 J/m²"}, "contact potential": {"bar": "missed, with an error in a change of 0.41 eV, against a bar of 0.30 and 0.82 for predicting no change", "least_change_taken_as_resolved": "0.45 eV"}}}, "warnings": ["Nothing tests how far the two crystals would react in time, or whether this interface could be grown. Other faces, endings or oxygen contents can give very different values."], "substrate": {"formula": "IrO2", "space_group": "P4_2/mnm", "lattice_lengths_A": [4.47, 4.47, 3.159], "face": "(110)", "cells_in_the_ending": 1, "outer_planes_before_relaxing": "O, Ir₂O₂ at 1.2 Å, O at 2.4 Å", "on_the_relaxed_bare_face": "each element's outermost atom lies at a depth of 0.0 Å for O and 1.2 Å for Ir", "bare_work_function_eV": 6.04}, "film": {"formula": "NbN", "space_group": "P-6m2", "lattice_lengths_A": [2.948, 2.948, 2.873], "face": "(10-10)", "cells_in_the_ending": 1, "outer_planes_before_relaxing": "N, Nb at 0.9 Å, N at 2.6 Å", "on_the_relaxed_bare_face": "each element's outermost atom lies at a depth of 0.0 Å for N and 0.6 Å for Nb", "note": "The lattice lengths are the unstrained crystal's, and the bare levels the strained film's.", "bare_work_function_eV": 5.52}, "fit": "5 cells of NbN(10-10) on 2 of IrO₂(110), with [2-423] along [001], in 39.9 Å² and 98 atoms; the film is strained by −1.6% and −4.1% in the plane and +1.7% along its normal", "values": {"work_of_separation_J_per_m2": 1.49, "shortest_distance_across_A": 2.16, "contact_potential_eV": -0.52}, "standard_errors": {}, "definitions": {"work_of_separation_J_per_m2": "The energy to part the interface into two relaxed slabs, with the film still strained.", "shortest_distance_across_A": "The shortest distance between an atom of the substrate and one of the film.", "contact_potential_eV": "The film's work function less the substrate's, on the bare faces that join."}, "search": ["the learned potential PET-MAD, with D3's dispersion, relaxed 32 placings, and has a work of separation of 1.41 J/m² for this one", "IrO₂ ends, before relaxing and in one cell of its face, in O, Ir₂O₂ at 1.2 Å, O at 2.4 Å", "NbN ends, before relaxing and in one cell of its face, in N, Nb at 0.9 Å, N at 2.6 Å"], "other_endings": [], "bonding": "shortest distance across 2.16 Å (Nb–O, the film's atom first); contacts within 1.17 times their covalent radii and 0.7 Å of both atoms' shortest: Nb–O 5.0 per nm² at 2.16 Å, N–Ir 5.0 per nm² at 2.28 Å", "structure": {"cell_A": [[6.318, 0.0, 0.0], [0.0, 6.322, 0.0], [0.0, 0.0, 38.4]], "symbols": "O Ir Ir O O O O Ir Ir O O O O Ir Ir O O O O Ir Ir O O O O Ir Ir O O O O Ir Ir O O O O Ir Ir O O O O Ir Ir O O O Nb N Nb N Nb N Nb N Nb N Nb N Nb N Nb N Nb N Nb N Nb N Nb N Nb N Nb N Nb N Nb N Nb N Nb N Nb N Nb N Nb N Nb N Nb N Nb N Nb N", "substrate_atoms": 48, "positions_from_the_learned_potential_A": [[6.32, 0.02, 7.03], [6.32, 3.18, 8.26], [1.58, 0.02, 8.18], [1.58, 1.98, 8.14], [1.58, 4.38, 8.14], [6.32, 0.01, 9.43], [6.32, 3.14, 10.18], [0.0, 6.32, 11.37], [1.58, 3.16, 11.38], [1.58, 5.11, 11.37], [1.58, 1.21, 11.38], [0.0, 3.16, 12.6], [0.0, 0.0, 13.34], [6.32, 3.16, 14.52], [1.58, 6.32, 14.59], [1.58, 1.95, 14.55], [1.58, 4.37, 14.54], [0.0, 0.02, 15.84], [6.3, 3.21, 16.44], [6.31, 6.24, 17.84], [1.58, 3.15, 17.6], [1.62, 5.1, 17.76], [1.54, 1.2, 17.76], [0.05, 3.35, 18.76], [3.16, 0.02, 7.03], [3.16, 3.18, 8.26], [4.74, 0.02, 8.18], [4.74, 1.98, 8.14], [4.74, 4.38, 8.14], [3.16, 0.01, 9.43], [3.16, 3.14, 10.18], [3.16, 6.32, 11.37], [4.74, 3.16, 11.38], [4.74, 5.11, 11.37], [4.74, 1.21, 11.38], [3.16, 3.16, 12.6], [3.16, 0.0, 13.34], [3.16, 3.15, 14.52], [4.74, 6.32, 14.59], [4.74, 1.94, 14.54], [4.74, 4.37, 14.54], [3.16, 6.3, 15.84], [3.17, 3.1, 16.44], [3.17, 0.06, 17.84], [4.74, 3.15, 17.64], [4.69, 5.1, 17.8], [4.79, 1.21, 17.8], [3.11, 2.95, 18.76], [0.31, 3.77, 31.37], [0.94, 1.88, 30.46], [1.57, 3.14, 28.77], [2.21, 1.25, 27.89], [0.31, 3.78, 26.17], [0.94, 1.88, 25.29], [1.57, 3.14, 23.57], [2.22, 1.24, 22.72], [2.84, 2.52, 20.8], [0.94, 1.84, 20.42], [4.1, 5.04, 31.37], [4.73, 3.14, 30.46], [5.37, 4.41, 28.77], [6.0, 2.51, 27.89], [4.1, 5.04, 26.17], [4.73, 3.14, 25.29], [5.37, 4.41, 23.57], [6.0, 2.51, 22.74], [0.31, 3.78, 20.79], [4.74, 3.15, 20.48], [1.57, 6.3, 31.37], [2.21, 4.41, 30.46], [2.84, 5.67, 28.77], [3.47, 3.77, 27.89], [1.57, 6.3, 26.17], [2.2, 4.41, 25.29], [2.84, 5.67, 23.57], [3.47, 3.78, 22.74], [4.1, 5.03, 20.95], [2.21, 4.46, 20.42], [5.36, 1.25, 31.37], [6.0, 5.67, 30.46], [0.31, 0.61, 28.77], [0.94, 5.04, 27.89], [5.36, 1.25, 26.17], [5.99, 5.67, 25.29], [0.31, 0.62, 23.57], [0.93, 5.05, 22.72], [1.58, 6.31, 21.0], [6.04, 5.78, 20.06], [2.84, 2.51, 31.37], [3.47, 0.61, 30.46], [4.1, 1.88, 28.77], [4.73, 6.3, 27.89], [2.84, 2.51, 26.17], [3.47, 0.62, 25.29], [4.1, 1.88, 23.57], [4.73, 6.31, 22.66], [5.37, 1.27, 20.95], [3.43, 0.52, 20.06]], "relaxed_positions_A": [[6.32, 0.02, 7.03], [6.32, 3.18, 8.26], [1.58, 0.02, 8.18], [1.58, 1.98, 8.14], [1.58, 4.38, 8.14], [6.32, 0.01, 9.43], [6.32, 3.14, 10.18], [0.0, 6.32, 11.37], [1.58, 3.16, 11.38], [1.58, 5.11, 11.37], [1.58, 1.21, 11.38], [0.0, 3.16, 12.6], [0.0, 0.0, 13.34], [6.31, 3.16, 14.52], [1.58, 6.32, 14.58], [1.58, 1.95, 14.54], [1.58, 4.37, 14.54], [0.0, 0.02, 15.83], [6.3, 3.21, 16.43], [6.31, 6.26, 17.85], [1.58, 3.16, 17.59], [1.61, 5.1, 17.73], [1.55, 1.21, 17.73], [0.05, 3.34, 18.76], [3.16, 0.02, 7.03], [3.16, 3.18, 8.26], [4.74, 0.02, 8.18], [4.74, 1.98, 8.14], [4.74, 4.38, 8.14], [3.16, 0.01, 9.43], [3.16, 3.14, 10.18], [3.16, 6.32, 11.37], [4.74, 3.16, 11.38], [4.74, 5.11, 11.37], [4.74, 1.21, 11.38], [3.16, 3.16, 12.6], [3.16, 0.0, 13.34], [3.16, 3.16, 14.52], [4.74, 6.32, 14.59], [4.74, 1.95, 14.54], [4.73, 4.37, 14.54], [3.15, 6.3, 15.83], [3.18, 3.1, 16.43], [3.17, 0.06, 17.85], [4.74, 3.16, 17.63], [4.69, 5.1, 17.78], [4.78, 1.22, 17.78], [3.11, 2.97, 18.76], [0.32, 3.78, 31.38], [0.95, 1.89, 30.47], [1.58, 3.15, 28.78], [2.21, 1.25, 27.9], [0.32, 3.78, 26.18], [0.95, 1.89, 25.3], [1.58, 3.15, 23.57], [2.22, 1.25, 22.7], [2.84, 2.53, 20.86], [0.92, 1.85, 20.43], [4.11, 5.05, 31.38], [4.74, 3.15, 30.47], [5.37, 4.41, 28.78], [6.0, 2.52, 27.9], [4.11, 5.05, 26.18], [4.74, 3.15, 25.3], [5.37, 4.42, 23.57], [6.0, 2.52, 22.73], [0.32, 3.77, 20.86], [4.74, 3.15, 20.49], [1.58, 6.31, 31.38], [2.21, 4.41, 30.47], [2.84, 5.68, 28.78], [3.48, 3.78, 27.9], [1.58, 6.31, 26.18], [2.21, 4.42, 25.3], [2.84, 5.68, 23.58], [3.48, 3.79, 22.73], [4.11, 5.03, 20.93], [2.24, 4.46, 20.43], [5.37, 1.25, 31.38], [6.0, 5.68, 30.47], [0.32, 0.62, 28.78], [0.95, 5.05, 27.9], [5.37, 1.26, 26.18], [6.0, 5.68, 25.3], [0.32, 0.63, 23.58], [0.94, 5.05, 22.7], [1.58, 6.31, 20.97], [6.06, 5.78, 20.06], [2.84, 2.52, 31.38], [3.48, 0.62, 30.47], [4.11, 1.89, 28.78], [4.74, 6.31, 27.9], [2.84, 2.52, 26.18], [3.47, 0.62, 25.3], [4.1, 1.89, 23.57], [4.74, 6.31, 22.65], [5.37, 1.27, 20.93], [3.42, 0.53, 20.06]], "largest_force_eV_per_A": 0.034}, "run_times": ["structure search with the learned potential PET-MAD and D3 (98 atoms): 218 s on 16 vCPUs (AMD EPYC).", "r²SCAN+rVV10 relaxation of a slab in our DFT code, 3 runs (48 to 98 atoms): 27 to 320 s each on 16 vCPUs (AMD EPYC).", "r²SCAN+rVV10 single point of a slab in our DFT code, 3 runs (48 to 98 atoms): 34 to 147 s each on 16 vCPUs (AMD EPYC)."]}